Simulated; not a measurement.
{"formula": "Ca2AgAl3", "space_group": "P6_3/mmc", "property": "orbital make-up of the electronic states", "method": {"name": "r²SCAN, with Löwdin's projections of the states", "program": "our DFT code", "known_error": "In our tests on 61 crystals, our DFT code and VASP agreed within 0.05 eV on a centre and 1 point on a share nine times in ten, but another choice of orbitals often changes a share by 10 to 60% of itself, and typically moves a centre by 0.1 eV, or by 0.3 for an early metal's d and 0.7 for a metal's p."}, "notes": ["Our DFT code projects the states on free atoms' orbitals, made orthogonal by Löwdin's method, and our own script averages over energy, so counts and shares are approximate.", "A shell's centre is the mean energy of the middle 80% of its filled states, over all its element's atoms, and its marks are the means around their 10% and 90% points. Its count includes its share of the bonds, so a formally empty shell has one too.", "Energies are from the Fermi level, and states are counted down to −12 eV, or −17 for Al 3p. A shell may have gaps between its marks, so its centre is a mean and needn't be a level. Weight in a distant band can pull a mark far out, and the centre too.", "Densities of states are of both spins, and are converged to about 5%, except beside narrow peaks and in dips. Those at the Fermi level are averaged over about 0.1 eV, so beside a steep edge they take in its tail.", "The rest of the states lies in shells that aren't named, such as most elements' outer s, or in no orbital, as between the atoms. Most metals' empty p shells aren't projected on, so their neighbours' counts and shares take in part of that weight.", "The empty d shell of Ca is projected on for the shares, and not for the counts.", "The d shell of Ca is wide enough to take in part of the neighbours' states, so its weight at the Fermi level can be too high."], "values": {"filled_shells": {"Ag 4d": {"electrons_per_atom": 9.7, "centre_eV": -5.54, "lower_mark_eV": -6.1, "upper_mark_eV": -4.9}, "Al 3p": {"electrons_per_atom": 2.8, "centre_eV": -2.68, "lower_mark_eV": -6.4, "upper_mark_eV": -0.6}}, "states_at_the_fermi_level_per_eV_per_atom": 0.29, "mean_states_per_eV_per_atom_in_ranges_from_the_fermi_level": {"−1.5 to 0 eV": 0.43, "−0.3 to 0 eV": 0.33, "0 to 0.3 eV": 0.4, "0 to 1.5 eV": 0.5}, "shares_at_the_fermi_level_percent": {"Al 3p": 43, "Ca 3d": 35, "Ag 4d": 3, "the rest": 19}, "states_at_the_fermi_level_per_eV_per_atom_of_its_element": {"Ca 3d": 0.31, "Ag 4d": 0.057, "Al 3p": 0.25}}, "structure": {"cell": {"a": 5.669, "c": 9.067}, "sites": [["Ca", "4f", "1/3", "2/3", 0.0636], ["Ag", "2a", 0, 0, 0], ["Al", "6h", 0.8317, 0.6634, 0.25]], "relaxed_in": "r²SCAN", "starting_structure": "a calculated one from the Alexandria database"}, "ground_state": {"method": "r²SCAN", "program": "our DFT code", "energy_above_hull_meV_per_atom": 0, "magnetic_order": "none"}, "notes_on_the_results": {"notes": ["Within 1.5 eV of the Fermi level the density of states, per eV and atom and averaged over about 0.1 eV, is highest (0.70) at +1.10 eV. Within 1.5 eV of the Fermi level it is lowest (0.29) at the Fermi level."]}, "run_times": {"this_property": ["Our DFT code, r²SCAN single point with density of states, 2 runs (12 atoms, 196 k-points, 1,568-point k-mesh for the density of states): 12 to 13 s each on 16 vCPUs (AMD EPYC).", "Of these, the runs added for the analysis of the shells (methods run: r²SCAN) used 3.2 vCPU-minutes.", "Of these, the runs added for the analysis of the Fermi level (methods run: r²SCAN) used 3.5 vCPU-minutes.", "A calculation may also rest on runs that weren't added for it."]}}